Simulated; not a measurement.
{"series": "ZrO2 with 2 Sr on cation sites and 2 anion vacancies, in a cell of 32 formula units, as a (001) film", "what_changes": "the strain", "about": "These values are gathered from the members' own records, and the series may have further members that aren't given here. A pair of members is compared in the methods that have both. The methods disagree on it if two put it in opposite orders, each by more than any stated margin, and it's otherwise too close to tell if one is within that margin. Signs are counted likewise. A percentage is null where the mean size is within the margin. Agreement between methods doesn't show that they're right.", "quantities": [{"quantity": "the monoclinic (P2₁/c) phase's energy over that of the polar phase in the film's named orientation, in meV per formula unit", "methods_and_checks": ["DFT, from structures that the learned potential PET-MAD proposed. Each semilocal functional has its own relaxations, and any other method is a single point on those of r²SCAN+rVV10. A film is a bulk cell, strained from its own composition's stress-free polar phase. This phase takes its lowest orientation on that plane in r²SCAN+rVV10, while the polar one that it's set against isn't turned. The other methods mostly keep that orientation, which needn't be their lowest. The nearest checks against measurements follow, for r²SCAN+rVV10. The tetragonal phase's energy over the monoclinic's at 0 K, against the heats of that change in hot HfO2 and ZrO2: 28% too high on 2 values (mark 30%); the change is 98% off. This missed our marks. Whether the dopants with which one lab found a high remanent polarisation (Y, La, Sr, Ba, Nd, Sm and Er) favour polar over monoclinic HfO2, at 6.25%, more than those with a low one (Al, Ga, In, Mg, Co and Ni): 42 of 42 pairs go the right way. This met our marks. The order within either group wasn't tested. Which way HfO2's phases move with more Y, Sr, Ba, Mg or Ce, against experiment: 5 of 6 go the right way. This met our marks. The wrong one is Mg's."], "members": [{"member": "-2%", "r²SCAN": -0.1, "PBEsol": -1.6, "LDA": 12.0, "HSE06": -10.7}, {"member": "0%", "r²SCAN": -3.9, "PBEsol": -8.8, "LDA": 3.2, "HSE06": -14.3}, {"member": "2%", "note": "Its own record lists a doubt. The cell that is listed as the monoclinic phase is strongly distorted, and lies 25% of the way to the tetragonal phase.", "r²SCAN": -42.5, "PBEsol": -44.7, "LDA": -33.8, "HSE06": -58.7}]}, {"quantity": "the tetragonal (P4₂/nmc) phase's energy over that of the polar phase in the film's named orientation, in meV per formula unit", "methods_and_checks": ["DFT, from structures that the learned potential PET-MAD proposed. Each semilocal functional has its own relaxations, and any other method is a single point on those of r²SCAN+rVV10. A film is a bulk cell, strained from its own composition's stress-free polar phase. This phase takes its lowest orientation on that plane in r²SCAN+rVV10, while the polar one that it's set against isn't turned. The other methods mostly keep that orientation, which needn't be their lowest. The nearest checks against measurements follow, for r²SCAN+rVV10. The tetragonal phase's energy over the monoclinic's at 0 K, against the heats of that change in hot HfO2 and ZrO2: 28% too high on 2 values (mark 30%); the change is 98% off. This missed our marks. Whether the dopants with which one lab found a high remanent polarisation (Y, La, Sr, Ba, Nd, Sm and Er) favour polar over monoclinic HfO2, at 6.25%, more than those with a low one (Al, Ga, In, Mg, Co and Ni): 42 of 42 pairs go the right way. This met our marks. The order within either group wasn't tested. Which way HfO2's phases move with more Y, Sr, Ba, Mg or Ce, against experiment: 5 of 6 go the right way. This met our marks. The wrong one is Mg's."], "members": [{"member": "-2%", "r²SCAN": -8.9, "PBEsol": -17.5, "LDA": -39.3, "HSE06": -11.7}, {"member": "0%", "note": "Its own record lists a doubt. The cell that is listed as tetragonal is so only on average. It has distorted with the cell's own period, and only 44% of the Hf and Zr that could have eight bonds keep them. An undistorted tetragonal phase would lie higher.", "r²SCAN": 0.5, "PBEsol": -2.6, "LDA": -13.9, "HSE06": -0.8}, {"member": "2%", "note": "No value, as the tetragonal phase relaxed to a structure nearer to the monoclinic phase."}]}, {"quantity": "the best-oriented polar phase's energy over that of the polar phase in the film's named orientation, in meV per formula unit", "methods_and_checks": ["DFT, from structures that the learned potential PET-MAD proposed. Each semilocal functional has its own relaxations, and any other method is a single point on those of r²SCAN+rVV10. A film is a bulk cell, strained from its own composition's stress-free polar phase. This phase takes its lowest orientation on that plane in r²SCAN+rVV10, while the polar one that it's set against isn't turned. The other methods mostly keep that orientation, which needn't be their lowest. The nearest checks against measurements follow, for r²SCAN+rVV10. The tetragonal phase's energy over the monoclinic's at 0 K, against the heats of that change in hot HfO2 and ZrO2: 28% too high on 2 values (mark 30%); the change is 98% off. This missed our marks. Whether the dopants with which one lab found a high remanent polarisation (Y, La, Sr, Ba, Nd, Sm and Er) favour polar over monoclinic HfO2, at 6.25%, more than those with a low one (Al, Ga, In, Mg, Co and Ni): 42 of 42 pairs go the right way. This met our marks. The order within either group wasn't tested. Which way HfO2's phases move with more Y, Sr, Ba, Mg or Ce, against experiment: 5 of 6 go the right way. This met our marks. The wrong one is Mg's."], "members": [{"member": "-2%", "r²SCAN+rVV10": -23.6, "r²SCAN": -22.5, "PBEsol": -22.8, "LDA": -24.1, "HSE06": -21.8}, {"member": "0%", "r²SCAN+rVV10": 0.0, "r²SCAN": 0.0, "PBEsol": 0.0, "LDA": 0.0, "HSE06": 0.0}, {"member": "2%", "r²SCAN+rVV10": -17.8, "r²SCAN": -17.0, "PBEsol": -16.7, "LDA": -17.3, "HSE06": -17.4}], "agreement": {"margin": 2.0, "all methods": {"on_each_member's_sign": {"agree": 2, "disagree": 0, "too_close_to_tell": 1}, "on_each_pair's_order": {"agree": 3, "disagree": 0}}, "r²SCAN against r²SCAN+rVV10": {"on_each_member's_sign": {"agree": 2, "disagree": 0, "too_close_to_tell": 1}, "on_each_pair's_order": {"agree": 3, "disagree": 0}, "mean_difference": 0.633, "mean_absolute_difference_as_percent_of_the_mean_size": 4.6, "mean_absolute_difference_in_changes_between_members_as_percent_of_their_mean_size": 4.7}, "PBEsol against r²SCAN+rVV10": {"on_each_member's_sign": {"agree": 2, "disagree": 0, "too_close_to_tell": 1}, "on_each_pair's_order": {"agree": 3, "disagree": 0}, "mean_difference": 0.633, "mean_absolute_difference_as_percent_of_the_mean_size": 4.6, "mean_absolute_difference_in_changes_between_members_as_percent_of_their_mean_size": 4.7}, "LDA against r²SCAN+rVV10": {"on_each_member's_sign": {"agree": 2, "disagree": 0, "too_close_to_tell": 1}, "on_each_pair's_order": {"agree": 3, "disagree": 0}, "mean_difference": 0.0, "mean_absolute_difference_as_percent_of_the_mean_size": 2.4, "mean_absolute_difference_in_changes_between_members_as_percent_of_their_mean_size": 4.2}, "HSE06 against r²SCAN+rVV10": {"on_each_member's_sign": {"agree": 2, "disagree": 0, "too_close_to_tell": 1}, "on_each_pair's_order": {"agree": 3, "disagree": 0}, "mean_difference": 0.733, "mean_absolute_difference_as_percent_of_the_mean_size": 5.3, "mean_absolute_difference_in_changes_between_members_as_percent_of_their_mean_size": 7.6}}}, {"quantity": "the polar phase's gap, in eV", "methods_and_checks": ["DFT, from structures that the learned potential PET-MAD proposed. Each semilocal functional has its own relaxations, and any other method is a single point on those of r²SCAN+rVV10. A film is a bulk cell, strained from its own composition's stress-free polar phase. The gap counts a defect's level. The nearest checks against measurements follow. The HSE06 gap, against a film of Hf0.5Zr0.5O2: 6% too high on 1 value (mark 10%). This met our marks."], "members": [{"member": "-2%", "r²SCAN+rVV10": 4.02, "r²SCAN": 4.06, "PBEsol": 3.55, "LDA": 3.53, "HSE06": 5.12}, {"member": "0%", "r²SCAN+rVV10": 3.94, "r²SCAN": 3.99, "PBEsol": 3.49, "LDA": 3.46, "HSE06": 5.04}, {"member": "2%", "r²SCAN+rVV10": 3.85, "r²SCAN": 3.9, "PBEsol": 3.43, "LDA": 3.38, "HSE06": 4.95}], "agreement": {"margin": 0.03, "all methods": {"on_each_member's_sign": {"agree": 3, "disagree": 0}, "on_each_pair's_order": {"agree": 3, "disagree": 0}}, "r²SCAN against r²SCAN+rVV10": {"on_each_member's_sign": {"agree": 3, "disagree": 0}, "on_each_pair's_order": {"agree": 3, "disagree": 0}, "mean_difference": 0.0467, "mean_absolute_difference_as_percent_of_the_mean_size": 1.2, "mean_absolute_difference_in_changes_between_members_as_percent_of_their_mean_size": 5.9}, "PBEsol against r²SCAN+rVV10": {"on_each_member's_sign": {"agree": 3, "disagree": 0}, "on_each_pair's_order": {"agree": 3, "disagree": 0}, "mean_difference": -0.447, "mean_absolute_difference_as_percent_of_the_mean_size": 11.3, "mean_absolute_difference_in_changes_between_members_as_percent_of_their_mean_size": 29.4}, "LDA against r²SCAN+rVV10": {"on_each_member's_sign": {"agree": 3, "disagree": 0}, "on_each_pair's_order": {"agree": 3, "disagree": 0}, "mean_difference": -0.48, "mean_absolute_difference_as_percent_of_the_mean_size": 12.2, "mean_absolute_difference_in_changes_between_members_as_percent_of_their_mean_size": 11.8}, "HSE06 against r²SCAN+rVV10": {"on_each_member's_sign": {"agree": 3, "disagree": 0}, "on_each_pair's_order": {"agree": 3, "disagree": 0}, "mean_difference": 1.1, "mean_absolute_difference_as_percent_of_the_mean_size": 27.9, "mean_absolute_difference_in_changes_between_members_as_percent_of_their_mean_size": 0.0}}}, {"quantity": "the barrier to uniform reversal across the cation planes, in meV per formula unit", "methods_and_checks": ["DFT, from structures that the learned potential PET-MAD proposed. Each semilocal functional has its own relaxations, and any other method is a single point on those of r²SCAN+rVV10. A film is a bulk cell, strained from its own composition's stress-free polar phase. A barrier is its top over the starting state, so it leaves out the larger climb from any lower structure on the way. Barriers have no measured values. The nearest checks against measurements follow, for r²SCAN+rVV10. The steepest slope of a uniform reversal's energy against its polarisation, on the route where it's least, against the coercive fields along c of (111) HfO2 films with Ce, Y or Zr: 7.7 times as large on 5 values (mark 50%). This missed our marks. Films switch by nuclei and moving walls."], "members": [{"member": "-2%", "r²SCAN+rVV10": 106.7, "r²SCAN": 116.7, "PBEsol": 106.6, "LDA": 104.9, "HSE06": 131.4}, {"member": "0%", "r²SCAN+rVV10": 120.5, "r²SCAN": 129.7, "PBEsol": 122.9, "LDA": 122.6, "HSE06": 145.6}, {"member": "2%", "r²SCAN+rVV10": 124.6, "r²SCAN": 138.9, "PBEsol": 125.8, "LDA": 117.6, "HSE06": 156.9}], "agreement": {"margin": 2.0, "all methods": {"on_each_member's_sign": {"agree": 3, "disagree": 0}, "on_each_pair's_order": {"agree": 2, "disagree": 1}}, "r²SCAN against r²SCAN+rVV10": {"on_each_member's_sign": {"agree": 3, "disagree": 0}, "on_each_pair's_order": {"agree": 3, "disagree": 0}, "mean_difference": 11.2, "mean_absolute_difference_as_percent_of_the_mean_size": 9.5, "mean_absolute_difference_in_changes_between_members_as_percent_of_their_mean_size": 28.5}, "PBEsol against r²SCAN+rVV10": {"on_each_member's_sign": {"agree": 3, "disagree": 0}, "on_each_pair's_order": {"agree": 3, "disagree": 0}, "mean_difference": 1.17, "mean_absolute_difference_as_percent_of_the_mean_size": 1.1, "mean_absolute_difference_in_changes_between_members_as_percent_of_their_mean_size": 14.0}, "LDA against r²SCAN+rVV10": {"on_each_member's_sign": {"agree": 3, "disagree": 0}, "on_each_pair's_order": {"agree": 2, "disagree": 1}, "mean_difference": -2.23, "mean_absolute_difference_as_percent_of_the_mean_size": 3.1, "mean_absolute_difference_in_changes_between_members_as_percent_of_their_mean_size": 50.8}, "HSE06 against r²SCAN+rVV10": {"on_each_member's_sign": {"agree": 3, "disagree": 0}, "on_each_pair's_order": {"agree": 3, "disagree": 0}, "mean_difference": 27.4, "mean_absolute_difference_as_percent_of_the_mean_size": 23.3, "mean_absolute_difference_in_changes_between_members_as_percent_of_their_mean_size": 42.5}}}, {"quantity": "the barrier on the lowest free path found, in meV per formula unit", "methods_and_checks": ["DFT, from structures that the learned potential PET-MAD proposed. Each semilocal functional has its own relaxations, and any other method is a single point on those of r²SCAN+rVV10. A film is a bulk cell, strained from its own composition's stress-free polar phase. A barrier is its top over the starting state, so it leaves out the larger climb from any lower structure on the way. On a free path the rows of atoms needn't reverse in step, so its barrier depends on the cell's size. The main method is r²SCAN+rVV10. The other methods have only the saddle that is highest in the main one. Barriers have no measured values. The nearest checks against measurements follow, for r²SCAN+rVV10. The steepest slope of a uniform reversal's energy against its polarisation, on the route where it's least, against the coercive fields along c of (111) HfO2 films with Ce, Y or Zr: 7.7 times as large on 5 values (mark 50%). This missed our marks. Films switch by nuclei and moving walls."], "members": [{"member": "-2%", "note": "Not every route had a reversed state to search towards. Its own record lists a doubt. In PET-MAD the free path passes through a structure 31 meV per formula unit below both polar states. The barrier that is given counts from the start, and the climb out of that structure is larger.", "r²SCAN+rVV10": 10.2, "r²SCAN": 11.3, "PBEsol": 11.0, "LDA": 11.9, "HSE06": 13.6}, {"member": "0%", "note": "Not every route had a reversed state to search towards.", "r²SCAN+rVV10": 23.8, "r²SCAN": 29.2, "PBEsol": 26.0, "LDA": 24.5, "HSE06": 35.2}, {"member": "2%", "note": "Not every route had a reversed state to search towards.", "r²SCAN+rVV10": 31.7, "r²SCAN": 35.7, "PBEsol": 28.9, "LDA": 27.5, "HSE06": 39.0}], "agreement": {"margin": 2.0, "all methods": {"on_each_member's_sign": {"agree": 3, "disagree": 0}, "on_each_pair's_order": {"agree": 3, "disagree": 0}}, "r²SCAN against r²SCAN+rVV10": {"on_each_member's_sign": {"agree": 3, "disagree": 0}, "on_each_pair's_order": {"agree": 3, "disagree": 0}, "mean_difference": 3.5, "mean_absolute_difference_as_percent_of_the_mean_size": 16.0, "mean_absolute_difference_in_changes_between_members_as_percent_of_their_mean_size": 20.0}, "PBEsol against r²SCAN+rVV10": {"on_each_member's_sign": {"agree": 3, "disagree": 0}, "on_each_pair's_order": {"agree": 3, "disagree": 0}, "mean_difference": 0.0667, "mean_absolute_difference_as_percent_of_the_mean_size": 8.8, "mean_absolute_difference_in_changes_between_members_as_percent_of_their_mean_size": 23.3}, "LDA against r²SCAN+rVV10": {"on_each_member's_sign": {"agree": 3, "disagree": 0}, "on_each_pair's_order": {"agree": 3, "disagree": 0}, "mean_difference": -0.6, "mean_absolute_difference_as_percent_of_the_mean_size": 10.0, "mean_absolute_difference_in_changes_between_members_as_percent_of_their_mean_size": 27.4}, "HSE06 against r²SCAN+rVV10": {"on_each_member's_sign": {"agree": 3, "disagree": 0}, "on_each_pair's_order": {"agree": 3, "disagree": 0}, "mean_difference": 7.37, "mean_absolute_difference_as_percent_of_the_mean_size": 33.6, "mean_absolute_difference_in_changes_between_members_as_percent_of_their_mean_size": 37.2}}}, {"quantity": "the polarisation that reverses across the cation planes, in μC/cm²", "methods_and_checks": ["DFT, from structures that the learned potential PET-MAD proposed. Each semilocal functional has its own relaxations, and any other method is a single point on those of r²SCAN+rVV10. A film is a bulk cell, strained from its own composition's stress-free polar phase. The nearest checks against measurements follow, for r²SCAN+rVV10. The polarisation by the tetragonal route, against spontaneous ones inferred from Y-doped HfO2 films: 12% off on 3 values (mark 20%). This met our marks. That polarisation, against √3 times the remanent one of (111) HfO2 films with Ce, Y or Zr: 2.1 times as large on 5 values (mark 20%); the changes are 46% off; 2 of 2 go the right way. This missed our marks. A remanent value counts only the part of a film that is polar and switches."], "members": [{"member": "-2%", "r²SCAN+rVV10": 60.3, "r²SCAN": 61.3, "PBEsol": 61.1, "LDA": 62.4}, {"member": "0%", "r²SCAN+rVV10": 62.2, "r²SCAN": 63.5, "PBEsol": 62.5, "LDA": 62.7}, {"member": "2%", "r²SCAN+rVV10": 65.4, "r²SCAN": 67.6, "PBEsol": 65.4, "LDA": 63.7}], "agreement": {"margin": 0.3, "all methods": {"on_each_member's_sign": {"agree": 3, "disagree": 0}, "on_each_pair's_order": {"agree": 2, "disagree": 0, "too_close_to_tell": 1}}, "r²SCAN against r²SCAN+rVV10": {"on_each_member's_sign": {"agree": 3, "disagree": 0}, "on_each_pair's_order": {"agree": 3, "disagree": 0}, "mean_difference": 1.5, "mean_absolute_difference_as_percent_of_the_mean_size": 2.4, "mean_absolute_difference_in_changes_between_members_as_percent_of_their_mean_size": 23.5}, "PBEsol against r²SCAN+rVV10": {"on_each_member's_sign": {"agree": 3, "disagree": 0}, "on_each_pair's_order": {"agree": 3, "disagree": 0}, "mean_difference": 0.367, "mean_absolute_difference_as_percent_of_the_mean_size": 0.6, "mean_absolute_difference_in_changes_between_members_as_percent_of_their_mean_size": 15.7}, "LDA against r²SCAN+rVV10": {"on_each_member's_sign": {"agree": 3, "disagree": 0}, "on_each_pair's_order": {"agree": 2, "disagree": 0, "too_close_to_tell": 1}, "mean_difference": 0.3, "mean_absolute_difference_as_percent_of_the_mean_size": 2.3, "mean_absolute_difference_in_changes_between_members_as_percent_of_their_mean_size": 74.5}}}]}